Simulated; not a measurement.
{"formula": "BaRhSn2", "space_group": "Cmcm", "property": "optical response and colour of a metal", "method": {"name": "r²SCAN", "program": "dft", "known_error": "In our tests on 21 metals, its reflectance near 633 nm missed the measured one by 4 percentage points in the median, but by 19 to 28 in copper, TiN and AuAl₂, and in an earlier test by 38 in VN."}, "notes": ["The spectrum is that of independent particles, without local fields or spin–orbit coupling. The free electrons' damping isn't calculated, but taken as 0.1 eV. The transitions between bands are smeared by 0.1 eV, and their lifetimes, which would smooth peaks and dips, are left out.", "A reflectance is a flat surface's at normal incidence, and the colour is that of its mirror reflection in daylight. They and ε are means over polarisations. The film is free-standing and has that mean ε, and the sunlight is AM1.5G. The sphere is far smaller than the wavelength, and a value for a range is a mean over photon energy. The dip is the lowest clear local minimum from 390 to 750 nm, and its place is only rough.", "The lowest plasmon is taken as the first energy at which ε₁ rises through zero with an ε₂ under 2, or under 5 if that zero is sharp. The strongest peak of energy loss can lie far higher. Over 8 eV ε₁ often grazes zero, so the plasmon can be many eV wide, and another zero could have counted. Its energy hasn't been tested against measurement."], "values": {"unscreened_plasma_energy_of_free_electrons_eV": 3.99, "least_unscreened_plasma_energy_over_polarisations_eV": 2.94, "polarisation_of_plasmon_and_onset": "along a", "lowest_plasmon_eV": 11.75, "interband_onset_eV": null, "reflectance_percent": {"450 nm": 41, "550 nm": 38, "633 nm": 37, "650 nm": 37}, "permittivity_at_633_nm": {"ε1": 2.0, "ε2": 8.9}, "dip_in_reflectance": {"wavelength_nm": 610, "reflectance_percent": 36}, "interband_ε2": {"0.5 eV": 42, "0.75 eV": 28, "1 eV": 24, "1.25 eV": 15, "1.5 eV": 13, "2 eV": 8.8, "3 eV": 11, "5 eV": 6.8}, "colour_CIELAB": {"L*": 68, "a*": 0, "b*": -3, "C*": 4}, "sunlight_absorbed_by_an_opaque_piece_percent": 49, "daylight_through_a_10_nm_film_percent": 40, "width_of_hyperbolic_range_eV": 0.0, "absorption_of_a_small_sphere_in_water_um2_per_um3": {"400 to 700 nm": 19, "700 to 1350 nm": 9.8}, "mean_interband_ε2_from_800_to_2500_nm": 23}, "structure": {"cell": {"a": 4.402, "b": 12.691, "c": 7.693}, "sites": [["Ba", "4c", 0, 0.0513, 0.25], ["Rh", "4c", 0, 0.7818, 0.25], ["Sn", "8f", 0, 0.3313, 0.0528]], "relaxed_in": "r²SCAN", "starting_structure": "a calculated one from the Alexandria database"}, "ground_state": {"method": "r²SCAN", "program": "dft", "energy_above_hull_meV_per_atom": 0, "magnetic_order": "none"}, "notes_on_the_results": {"notes": ["The free electrons' plasma energy is 3.99 eV (4.7 along a, 2.9 along b and 4.2 along c). The plasmon is given for light polarised along a, where the crystal conducts best. That polarisation's ε₁ first rises through zero at 1.85 eV, but with an ε₂ of 8.7 that is too damped to count as a plasmon. The lowest zero that is sharp, or has little loss, is the plasmon at 11.75 eV.", "Up to 8 eV, the mean ε₂ of the transitions between bands has local peaks of 12 at 2.9 eV and 8.7 at 5.4 eV. For light polarised along a, the ε₂ of the transitions between bands is already over 1 at 0.3 eV, the lowest energy that is looked at, so no onset is given. A clear window, in which it stays under 1 just above the plasmon, is looked for only where the plasmon lies under 5 eV.", "Between 0.5 and 5 eV, a small sphere of it in water absorbs with its most prominent peak at 1.77 eV, where its cross-section for each volume is 19 μm² per μm³ and ε is −0.72 + 8.6i for the polarisation that absorbs most. By 5 eV that cross-section has risen further, to 54. The sphere's plasmon needs ε₁ near −3.5 and a small ε₂.", "From 3.03 eV to 4.70 eV, ε₁ is negative for one polarisation and positive for another, and that is the widest of several such stretches. But to count as hyperbolic it has to be larger in size than ε₂ in both, and no such range is 0.05 eV wide. Within that stretch it comes nearest at 4.40 eV, where ε is −0.09 + 7.5i along a, 2.9 + 8.6i along b and −2.2 + 7.3i along c."]}, "run_times": {"this_property": ["r²SCAN single point with independent-particle optics (8 atoms, 300 k-points, 80 empty bands, k·p interpolation between the k-points): 34 min on 4 vCPUs (AMD EPYC)."]}}